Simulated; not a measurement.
{"formula": "BiScSe3", "space_group": "R3m", "property": "refractive index and optical absorption", "method": {"name": "r²SCAN with spin–orbit coupling, by independent particles, with the shift that would give HSE06's gap without the coupling, and without excitons, local fields or phonons", "program": "dft", "known_error": "In our tests it missed 15 measured gaps of compounds of Tl, Pb or Bi by 0.4 eV on average, mostly too low, and eight refractive indices were 4% too high."}, "notes": ["Each transition is smeared by 0.1 eV, which limits how well an onset is placed.", "Local fields would lower the index and the absorption most for light polarised perpendicular to its layers. In our tests on four layered semiconductors, that index less the one within the layers was 0.2 to 0.6 too high, so a large birefringence may be half the real one, and a small one many times too small or of the wrong sign.", "The remaining notes are on the crystal's structure and ground state.", "Without spin–orbit coupling, the gap in r²SCAN+rVV10 of a compound of Pb, Bi or Po can be far wider than the real one, as it is in PbTe and Bi₂Te₃.", "With spin–orbit coupling a gap in r²SCAN+rVV10 is usually too narrow, so it needn't be nearer the real one than the gap without."], "caution": "Some of these results are doubtful; see the notes after them.", "values": {"refractive_index_at_long_wavelengths": 3.61, "electronic_permittivity": 13.0, "refractive_index_at_589_nm": 4.08, "refractive_index_at_589_nm_by_polarisation": {"across c": 4.07, "along c": 4.11}, "birefringence_at_long_wavelengths": 0.249, "birefringence_at_589_nm": 0.036, "abbe_number": null, "onset_of_direct_absorption_at_1_per_μm_eV": 0.73, "onset_above_band_gap_eV": 0.05, "onset_of_direct_absorption_at_10_per_μm_eV": 1.65, "direct_absorption_at_589_nm_per_μm": 16, "efficiency_of_an_ideal_solar_cell_0.5_μm_thick_by_direct_absorption_percent": 21.6}, "structure": {"cell": {"a": 3.987, "c": 28.801}, "sites": [["Sc", "3a", 0, 0, 0], ["Bi", "3a", 0, 0, 0.2025], ["Se", "3a", 0, 0, 0.3784], ["Se", "3a", 0, 0, 0.6088], ["Se", "3a", 0, 0, 0.8137]], "relaxed_in": "r²SCAN+rVV10", "starting_structure": "a guess, made by putting other elements into a structure that a learned potential had relaxed, and scaling its cell"}, "ground_state": {"method": "r²SCAN+rVV10", "program": "dft", "energy_above_hull_meV_per_atom": 42, "magnetic_order": "none"}, "notes_on_the_results": {"notes": ["Every transition is moved up by 0.15 eV, which without the coupling would make the least direct gap 1.62 eV, as in HSE06. The coupling narrows r²SCAN's least direct gap by 0.94 eV, to 0.54 eV, which the shift makes 0.68 eV. It narrows r²SCAN's band gap by 0.94 eV, and the same change turns the 1.62 eV in HSE06 into 0.68 eV.", "Some polarisation reaches 1 per μm at 0.71 eV, and at 0.97 eV all of them do, a spread of 0.25 eV. By axis, it is first reached at 0.71 eV across c and 0.97 eV along c.", "Up to 8 eV, the mean ε₂, smoothed, has a peak of 19 at 3.5 eV.", "Light of 589 nm lies above the direct gap, so the index there is the real part of a complex one, which we haven't tested and which can change fast with the wavelength. The mean index rises by 0.1399 from 656 to 486 nm, for an Abbe number of 22.1, which doesn't count, since the crystal absorbs at or near those wavelengths.", "Sunlight (AM1.5G) offers 61.0 mA/cm² above the band gap of 0.68 eV, of which a film 500 nm thick on a mirror, with no reflection at its front, absorbs 57.5. With only the radiative loss of a perfect absorber with that gap, a film's efficiency would be 21.6%.", "Without the coupling, by the same functional and shift, absorption would reach 1 per μm at 1.74 eV, which is 0.12 eV above its band gap of 1.62 eV; the spread between polarisations would be 0.11 eV; at 589 nm the absorption would be 4.2 per μm and the index 4.20; a film's efficiency would be 26.3%."]}, "run_times": {"this_property": ["r²SCAN single point, 2 runs (5 atoms): 7 s (100 k-points) and 12 s (392 k-points) on 4 vCPUs (AMD EPYC).", "r²SCAN single point with band energies, 2 runs (5 atoms, 100 k-points): 6 s (bands at 13 k-points) and 10 s (bands at 60 k-points) on 4 vCPUs (AMD EPYC).", "HSE06 single point with band energies (5 atoms, 121 k-points, bands at 3 k-points): 27 s on 16 vCPUs (AMD EPYC).", "r²SCAN+SOC single point with band energies (5 atoms, 100 k-points, with a search for the band edges over many further k-points): 12 s on 16 vCPUs (AMD EPYC).", "r²SCAN+SOC single point with independent-particle optics (5 atoms, 392 k-points, 25,088-point k-mesh for the optics, 60 empty bands): 18 min on 32 vCPUs (AMD EPYC).", "r²SCAN single point with independent-particle optics (5 atoms, 392 k-points, 25,088-point k-mesh for the optics, 30 empty bands): 3.8 min on 16 vCPUs (AMD EPYC).", "r²SCAN single point with independent-particle optics (5 atoms, 121 k-points, 30 empty bands): 1.8 min on 4 vCPUs (AMD EPYC).", "Together these used 11 vCPU-hours."]}}